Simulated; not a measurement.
{"formula": "AgAuZn2", "space_group": "Cm", "property": "optical response and colour of a metal", "method": {"name": "r²SCAN", "program": "dft", "known_error": "In our tests on 21 metals, its reflectance near 633 nm missed the measured one by 4 percentage points in the median, but by 19 to 28 in copper, TiN and AuAl₂, and in an earlier test by 38 in VN."}, "notes": ["The spectrum is that of independent particles, without local fields or spin–orbit coupling. The free electrons' damping isn't calculated, but taken as 0.1 eV. The transitions between bands are smeared by 0.1 eV, and their lifetimes, which would smooth peaks and dips, are left out.", "A reflectance is a flat surface's at normal incidence, and the colour is that of its mirror reflection in daylight. They and ε are means over polarisations. The film is free-standing and has that mean ε, and the sunlight is AM1.5G. The sphere is far smaller than the wavelength, and a value for a range is a mean over photon energy.", "r²SCAN puts the filled d bands of Ag and Au too high, so any transitions from them begin too low, in a true metal by some tenths of an eV.", "The lowest plasmon is taken as the first energy at which ε₁ rises through zero with an ε₂ under 2, or under 5 if that zero is sharp."], "caution": "The crystal's structure or ground state is in some doubt; see the notes after the results.", "structure": {"cell": {"a": 9.499, "b": 3.059, "c": 4.526, "beta": 108.52}, "sites": [["Ag", "2a", 0, 0, 0], ["Au", "2a", 0.2285, 0, 0.6557], ["Zn", "2a", 0.4832, 0, 0.49], ["Zn", "2a", 0.7503, 0, 0.1719]], "relaxed_in": "r²SCAN", "starting_structure": "a calculated one from the Alexandria database"}, "values": {"unscreened_plasma_energy_of_free_electrons_eV": 8.28, "least_unscreened_plasma_energy_over_polarisations_eV": 7.64, "polarisation_of_plasmon_and_onset": "in the direction in which the crystal conducts best", "lowest_plasmon_eV": null, "interband_onset_eV": null, "reflectance_percent": {"450 nm": 64, "550 nm": 70, "633 nm": 75, "650 nm": 77}, "permittivity_at_633_nm": {"ε1": -16, "ε2": 14}, "interband_ε2": {"0.5 eV": 56, "0.75 eV": 30, "1 eV": 27, "1.25 eV": 21, "1.5 eV": 19, "2 eV": 13, "3 eV": 10, "5 eV": 3.7}, "plasmonic_quality_−ε1/ε2_at_633_nm": 1.2, "colour_CIELAB": {"L*": 87, "a*": 1, "b*": 5, "C*": 5}, "sunlight_absorbed_by_an_opaque_piece_percent": 22, "daylight_through_a_10_nm_film_percent": 27, "width_of_hyperbolic_range_eV": 0.0, "absorption_of_a_small_sphere_in_water_um2_per_um3": {"400 to 700 nm": 16, "700 to 1350 nm": 2.5}, "mean_interband_ε2_from_800_to_2500_nm": 28}, "ground_state": {"method": "r²SCAN", "program": "dft", "energy_above_hull_meV_per_atom": 26, "magnetic_order": "none"}, "notes_on_the_results": {"notes": ["The free electrons' plasma energy is 8.28 eV (8.6 at 40° from c, 8.6 along b and 7.6 at 22° from a). The plasmon is given for light polarised in the direction in which the crystal conducts best. That polarisation's ε₁ first rises through zero at 7.53 eV, but with an ε₂ of 2.7 that is too damped to count as a plasmon. With such a loss a zero counts only if its width is under a fifth of its energy, and this one's width is more than that energy. That polarisation has no plasmon up to 22 eV.", "Up to 8 eV, the mean ε₂ of the transitions between bands has a local peak of 61 at 0.4 eV. For light polarised in the direction in which the crystal conducts best, the ε₂ of the transitions between bands is already over 1 at 0.3 eV, the lowest energy that is looked at, so no onset is given.", "At 633 nm, depending on the polarisation, the reflectance runs from 72 to 77%, a contrast of 5 points.", "The absorption of a small sphere of it in water has no strong, clear peak between 0.5 and 5 eV, but rises to 131 μm² per μm³ by 5 eV. The sphere's plasmon needs ε₁ near −3.5 and a small ε₂.", "From 7.44 eV to 7.72 eV, ε₁ is negative for one polarisation and positive for another. But to count as hyperbolic it has to be larger in size than ε₂ in both, and no such range is 0.05 eV wide. Within that stretch it comes nearest at 7.52 eV, where ε is −0.21 + 2.9i along b and 0.03 + 2.8i at 45° from a.", "The remaining notes are on the crystal's structure and ground state.", "Started from a learned potential's guess instead, DFT relaxes the crystal into another form, with space group I-4m2 and 15.60 Å³ per atom, which is 14 meV per atom lower.", "The crystal lies 26 meV per atom above another structure of this formula, a measured one (COD 2310025) in space group Fm-3m."]}, "run_times": {"this_property": ["r²SCAN single point with independent-particle optics (4 atoms, 1,024 k-points, 52 bands, k·p interpolation between the k-points): 3.2 min on 4 vCPUs (Intel Xeon)."]}}